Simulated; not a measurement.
{"formula": "Rb2ThSi3O9", "space_group": "P6_3/m", "property": "infrared spectrum", "method": {"name": "r²SCAN, from the harmonic vibrations at Γ and the Born charges", "program": "dft", "known_error": "In our tests of r²SCAN on 200 measured infrared and Raman lines of 41 crystals, half of the frequencies were within 1.6% and nine in ten within 7%, soft ones worst, but no intensity was compared with a measurement."}, "notes": ["By symmetry, the optical modes are 8Ag + 6E1g + 8E2g, seen in Raman spectra alone; 6Au + 8E1u, seen in infrared spectra alone; and 6Bg + 9Bu + 7E2u, seen in neither.", "Only a few kinds of bond are examined in naming a mode's motion, so it may also stretch others.", "The lines are at their harmonic, transverse frequencies. Stability away from Γ wasn't calculated. Intensities are areas, averaged over directions and for a mole of the formula as it's written. A relative one has the largest as 100, and is null where symmetry forbids the line. Brackets give the direction of the field that is absorbed. Only the main shares of the kinetic energy are given.", "The values leave out spin–orbit coupling.", "The remaining notes are on the crystal's structure and ground state.", "The gap in r²SCAN is typically 20 to 30% too narrow, by our tests."], "structure": {"cell": {"a": 7.312, "c": 10.644}, "sites": [["Rb", "4f", "1/3", "2/3", 0.0566], ["Th", "2b", 0, 0, 0], ["Si", "6h", 0.4013, 0.1316, 0.25], ["O", "6h", 0.4913, 0.3882, 0.25], ["O", "12i", 0.0288, 0.7548, 0.6224]], "relaxed_in": "r²SCAN", "starting_structure": "a measured one from the Crystallography Open Database"}, "values": {"infrared_active_lines": 14, "strongest_line_cm-1": 966, "its_intensity_km_per_mol": 3466, "total_intensity_km_per_mol": 11349, "highest_polar_longitudinal_frequency_cm-1": 1100, "lines": [{"frequency_cm-1": 53, "symmetry": "E2u", "relative_intensity": null, "raman_active": false, "kinetic_energy": "Rb 75%"}, {"frequency_cm-1": 54, "symmetry": "Bg", "relative_intensity": null, "raman_active": false, "kinetic_energy": "Rb 100%"}, {"frequency_cm-1": 59, "symmetry": "Au (∥ c)", "relative_intensity": 0, "raman_active": false, "kinetic_energy": "Rb 71%, Th 18%"}, {"frequency_cm-1": 65, "symmetry": "Ag", "relative_intensity": null, "raman_active": true, "kinetic_energy": "Rb 99%"}, {"frequency_cm-1": 68, "symmetry": "E1g", "relative_intensity": null, "raman_active": true, "kinetic_energy": "Rb 84%"}, {"frequency_cm-1": 68, "symmetry": "Bu", "relative_intensity": null, "raman_active": false, "kinetic_energy": "Rb 83%"}, {"frequency_cm-1": 76, "symmetry": "E2g", "relative_intensity": null, "raman_active": true, "kinetic_energy": "Rb 96%"}, {"frequency_cm-1": 79, "symmetry": "E1u (⊥ c)", "relative_intensity": 4, "raman_active": false, "kinetic_energy": "Rb 73%"}, {"frequency_cm-1": 85, "symmetry": "E2u", "relative_intensity": null, "raman_active": false, "kinetic_energy": "O 43%, Th 36%, Rb 18%"}, {"frequency_cm-1": 101, "symmetry": "E1g", "relative_intensity": null, "raman_active": true, "kinetic_energy": "O 73%, Rb 15%", "motion": "turns Si₃O₉ groups"}, {"frequency_cm-1": 110, "symmetry": "Bu", "relative_intensity": null, "raman_active": false, "kinetic_energy": "Th 45%, O 26%, Rb 17%"}, {"frequency_cm-1": 111, "symmetry": "Bg", "relative_intensity": null, "raman_active": false, "kinetic_energy": "O 97%", "motion": "bends Si₃O₉ groups"}, {"frequency_cm-1": 111, "symmetry": "E2u", "relative_intensity": null, "raman_active": false, "kinetic_energy": "O 62%, Th 23%"}, {"frequency_cm-1": 115, "symmetry": "Au (∥ c)", "relative_intensity": 0, "raman_active": false, "kinetic_energy": "O 98%", "motion": "bends Si₃O₉ groups"}, {"frequency_cm-1": 133, "symmetry": "E2g", "relative_intensity": null, "raman_active": true, "kinetic_energy": "O 61%, Si 35%", "motion": "shifts Si₃O₉ groups"}, {"frequency_cm-1": 150, "symmetry": "E1g", "relative_intensity": null, "raman_active": true, "kinetic_energy": "O 97%", "motion": "bends Si₃O₉ groups"}, {"frequency_cm-1": 156, "symmetry": "E2u", "relative_intensity": null, "raman_active": false, "kinetic_energy": "O 69%, Th 22%"}, {"frequency_cm-1": 171, "symmetry": "E1u (⊥ c)", "relative_intensity": 10, "raman_active": false, "kinetic_energy": "Th 44%, O 36%, Si 19%"}, {"frequency_cm-1": 175, "symmetry": "Au (∥ c)", "relative_intensity": 10, "raman_active": false, "kinetic_energy": "O 47%, Th 40%"}, {"frequency_cm-1": 179, "symmetry": "Ag", "relative_intensity": null, "raman_active": true, "kinetic_energy": "O 69%, Si 30%", "motion": "turns Si₃O₉ groups"}, {"frequency_cm-1": 184, "symmetry": "Bg", "relative_intensity": null, "raman_active": false, "kinetic_energy": "O 70%, Si 30%", "motion": "shifts Si₃O₉ groups"}, {"frequency_cm-1": 201, "symmetry": "Bu", "relative_intensity": null, "raman_active": false, "kinetic_energy": "Th 39%, O 39%, Si 22%"}, {"frequency_cm-1": 267, "symmetry": "E1u (⊥ c)", "relative_intensity": 4, "raman_active": false, "kinetic_energy": "O 81%, Si 16%", "motion": "bends Si₃O₉ groups"}, {"frequency_cm-1": 268, "symmetry": "E2g", "relative_intensity": null, "raman_active": true, "kinetic_energy": "O 83%, Si 17%", "motion": "bends Si₃O₉ groups"}, {"frequency_cm-1": 305, "symmetry": "Au (∥ c)", "relative_intensity": 7, "raman_active": false, "kinetic_energy": "O 97%", "motion": "bends Si₃O₉ groups"}, {"frequency_cm-1": 307, "symmetry": "Bu", "relative_intensity": null, "raman_active": false, "kinetic_energy": "O 90%", "motion": "bends Si₃O₉ groups"}, {"frequency_cm-1": 330, "symmetry": "Ag", "relative_intensity": null, "raman_active": true, "kinetic_energy": "O 76%, Si 24%", "motion": "bends Si₃O₉ groups"}, {"frequency_cm-1": 334, "symmetry": "E2u", "relative_intensity": null, "raman_active": false, "kinetic_energy": "O 92%", "motion": "bends Si₃O₉ groups"}, {"frequency_cm-1": 341, "symmetry": "E1g", "relative_intensity": null, "raman_active": true, "kinetic_energy": "O 92%", "motion": "bends Si₃O₉ groups"}, {"frequency_cm-1": 341, "symmetry": "E1u (⊥ c)", "relative_intensity": 19, "raman_active": false, "kinetic_energy": "O 96%", "motion": "bends Si₃O₉ groups"}, {"frequency_cm-1": 351, "symmetry": "Bg", "relative_intensity": null, "raman_active": false, "kinetic_energy": "O 100%", "motion": "bends Si₃O₉ groups"}, {"frequency_cm-1": 351, "symmetry": "E2g", "relative_intensity": null, "raman_active": true, "kinetic_energy": "O 98%", "motion": "bends Si₃O₉ groups"}, {"frequency_cm-1": 427, "symmetry": "E2g", "relative_intensity": null, "raman_active": true, "kinetic_energy": "O 60%, Si 40%", "motion": "bends Si₃O₉ groups"}, {"frequency_cm-1": 430, "symmetry": "E1u (⊥ c)", "relative_intensity": 16, "raman_active": false, "kinetic_energy": "O 59%, Si 39%", "motion": "bends Si₃O₉ groups"}, {"frequency_cm-1": 449, "symmetry": "Bu", "relative_intensity": null, "raman_active": false, "kinetic_energy": "O 57%, Si 43%", "motion": "bends Si₃O₉ groups"}, {"frequency_cm-1": 472, "symmetry": "Ag", "relative_intensity": null, "raman_active": true, "kinetic_energy": "O 69%, Si 31%", "motion": "bends Si₃O₉ groups"}, {"frequency_cm-1": 484, "symmetry": "E2u", "relative_intensity": null, "raman_active": false, "kinetic_energy": "O 66%, Si 31%", "motion": "bends Si₃O₉ groups"}, {"frequency_cm-1": 487, "symmetry": "E1g", "relative_intensity": null, "raman_active": true, "kinetic_energy": "O 68%, Si 32%", "motion": "bends Si₃O₉ groups"}, {"frequency_cm-1": 532, "symmetry": "Au (∥ c)", "relative_intensity": 0, "raman_active": false, "kinetic_energy": "O 73%, Si 25%", "motion": "bends Si₃O₉ groups"}, {"frequency_cm-1": 554, "symmetry": "Ag", "relative_intensity": null, "raman_active": true, "kinetic_energy": "O 89%", "motion": "bends Si₃O₉ groups"}, {"frequency_cm-1": 556, "symmetry": "Bu", "relative_intensity": null, "raman_active": false, "kinetic_energy": "O 90%", "motion": "bends Si₃O₉ groups"}, {"frequency_cm-1": 563, "symmetry": "Bg", "relative_intensity": null, "raman_active": false, "kinetic_energy": "O 74%, Si 26%", "motion": "bends Si₃O₉ groups"}, {"frequency_cm-1": 613, "symmetry": "Bu", "relative_intensity": null, "raman_active": false, "kinetic_energy": "Si 51%, O 47%", "motion": "stretches Si–O symmetrically"}, {"frequency_cm-1": 614, "symmetry": "Ag", "relative_intensity": null, "raman_active": true, "kinetic_energy": "Si 54%, O 46%", "motion": "stretches Si–O symmetrically"}, {"frequency_cm-1": 725, "symmetry": "E1u (⊥ c)", "relative_intensity": 40, "raman_active": false, "kinetic_energy": "Si 59%, O 41%", "motion": "stretches Si–O"}, {"frequency_cm-1": 727, "symmetry": "E2g", "relative_intensity": null, "raman_active": true, "kinetic_energy": "Si 59%, O 41%", "motion": "stretches Si–O"}, {"frequency_cm-1": 914, "symmetry": "E2g", "relative_intensity": null, "raman_active": true, "kinetic_energy": "O 68%, Si 32%", "motion": "stretches Si–O symmetrically"}, {"frequency_cm-1": 917, "symmetry": "E1u (⊥ c)", "relative_intensity": 68, "raman_active": false, "kinetic_energy": "O 68%, Si 32%", "motion": "stretches Si–O symmetrically"}, {"frequency_cm-1": 950, "symmetry": "Bu", "relative_intensity": null, "raman_active": false, "kinetic_energy": "O 80%, Si 20%", "motion": "stretches Si–O antisymmetrically"}, {"frequency_cm-1": 950, "symmetry": "Ag", "relative_intensity": null, "raman_active": true, "kinetic_energy": "O 80%, Si 20%", "motion": "stretches Si–O antisymmetrically"}, {"frequency_cm-1": 966, "symmetry": "Au (∥ c)", "relative_intensity": 100, "raman_active": false, "kinetic_energy": "O 54%, Si 46%", "motion": "stretches Si–O antisymmetrically"}, {"frequency_cm-1": 967, "symmetry": "E1g", "relative_intensity": null, "raman_active": true, "kinetic_energy": "O 56%, Si 44%", "motion": "stretches Si–O antisymmetrically"}, {"frequency_cm-1": 975, "symmetry": "E2u", "relative_intensity": null, "raman_active": false, "kinetic_energy": "O 55%, Si 45%", "motion": "stretches Si–O antisymmetrically"}, {"frequency_cm-1": 997, "symmetry": "Bu", "relative_intensity": null, "raman_active": false, "kinetic_energy": "O 69%, Si 31%", "motion": "stretches Si–O symmetrically"}, {"frequency_cm-1": 1012, "symmetry": "E2g", "relative_intensity": null, "raman_active": true, "kinetic_energy": "O 86%", "motion": "stretches Si–O"}, {"frequency_cm-1": 1013, "symmetry": "E1u (⊥ c)", "relative_intensity": 47, "raman_active": false, "kinetic_energy": "O 85%", "motion": "stretches Si–O"}, {"frequency_cm-1": 1028, "symmetry": "Ag", "relative_intensity": null, "raman_active": true, "kinetic_energy": "O 71%, Si 29%", "motion": "stretches Si–O symmetrically"}, {"frequency_cm-1": 1121, "symmetry": "Bg", "relative_intensity": null, "raman_active": false, "kinetic_energy": "O 59%, Si 41%", "motion": "stretches Si–O antisymmetrically"}]}, "ground_state": {"method": "r²SCAN", "program": "dft", "energy_above_hull_meV_per_atom": 0, "magnetic_order": "none"}, "notes_on_the_results": {"notes": ["The Born charges, as means over directions and each element's atoms, are 1.24 for Rb, 4.95 for Th, 3.29 for Si and −1.92 for O. A line's dipole needn't follow from the mean Born charges, since their principal values run from −3.35 to −1.20 for O."]}, "run_times": {"this_property": ["r²SCAN DFPT Γ-point phonons, permittivity and Born charges with their ground state (30 atoms, 48 k-points, further k-points of its own for the field's response): 85 s on 16 vCPUs (AMD EPYC)."]}}